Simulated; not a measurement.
{"formula": "Ag2(NH3)4SO4", "space_group": "P-42_1c", "property": "infrared spectrum", "method": {"name": "r²SCAN+rVV10, from the harmonic vibrations at Γ and the Born charges, with the response to a field in r²SCAN", "program": "dft", "known_error": "In our tests of r²SCAN on 200 measured infrared and Raman lines of 41 crystals, half of the frequencies were within 1.6% and nine in ten within 7%, soft ones worst, but no intensity was compared with a measurement."}, "notes": ["By symmetry, the optical modes are 16A1 + 17B1, seen in Raman spectra alone; 16B2 + 35E, seen in both Raman and infrared spectra; and 16A2, seen in neither.", "Only a few kinds of bond are examined in naming a mode's motion, so it may also stretch others.", "The lines are at their harmonic, transverse frequencies. Stability away from Γ wasn't calculated. Intensities are areas, averaged over directions and for a mole of the formula as it's written. A relative one has the largest as 100, and is null where symmetry forbids the line. Brackets give the direction of the field that is absorbed. Only the main shares of the kinetic energy are given.", "Harmonic stretches of bonds to H lie several per cent above the real ones.", "The remaining notes are on the crystal's structure and ground state.", "r²SCAN+rVV10 puts Cu's and Ag's filled d levels too high, so such a compound's gap is typically 0.6 to 1.1 eV too narrow, and can close."], "structure": {"cell": {"a": 8.359, "c": 6.253}, "sites": [["Ag", "4d", 0, 0.5, 0.0097], ["O", "8e", 0.0595, 0.1327, 0.1361], ["N", "8e", 0.1129, 0.7256, 0.4924], ["H", "8e", 0.0659, 0.7869, 0.3653], ["H", "8e", 0.1021, 0.7952, 0.626], ["H", "8e", 0.2322, 0.7072, 0.4645], ["S", "2a", 0, 0, 0]], "relaxed_in": "r²SCAN+rVV10", "starting_structure": "a measured one from the Crystallography Open Database"}, "values": {"infrared_active_lines": 51, "strongest_line_cm-1": 3407, "its_intensity_km_per_mol": 3157, "total_intensity_km_per_mol": 13614, "highest_polar_longitudinal_frequency_cm-1": 3444, "lines": [{"frequency_cm-1": 41, "symmetry": "E (⊥ c)", "relative_intensity": 0, "raman_active": true, "kinetic_energy": "Ag 68%"}, {"frequency_cm-1": 47, "symmetry": "E (⊥ c)", "relative_intensity": 0, "raman_active": true, "kinetic_energy": "Ag 56%, O 25%"}, {"frequency_cm-1": 48, "symmetry": "A1", "relative_intensity": null, "raman_active": true, "kinetic_energy": "Ag 90%"}, {"frequency_cm-1": 52, "symmetry": "E (⊥ c)", "relative_intensity": 0, "raman_active": true, "kinetic_energy": "Ag 77%"}, {"frequency_cm-1": 68, "symmetry": "B1", "relative_intensity": null, "raman_active": true, "kinetic_energy": "Ag 86%"}, {"frequency_cm-1": 68, "symmetry": "A2", "relative_intensity": null, "raman_active": false, "kinetic_energy": "Ag 92%"}, {"frequency_cm-1": 72, "symmetry": "E (⊥ c)", "relative_intensity": 1, "raman_active": true, "kinetic_energy": "Ag 42%, O 37%"}, {"frequency_cm-1": 75, "symmetry": "E (⊥ c)", "relative_intensity": 0, "raman_active": true, "kinetic_energy": "O 45%, Ag 36%"}, {"frequency_cm-1": 92, "symmetry": "B2 (∥ c)", "relative_intensity": 0, "raman_active": true, "kinetic_energy": "Ag 41%, O 32%, S 16%"}, {"frequency_cm-1": 105, "symmetry": "B1", "relative_intensity": null, "raman_active": true, "kinetic_energy": "O 51%, S 24%", "motion": "shifts SO₄ groups"}, {"frequency_cm-1": 119, "symmetry": "A1", "relative_intensity": null, "raman_active": true, "kinetic_energy": "O 65%, N 23%", "motion": "turns SO₄ groups"}, {"frequency_cm-1": 124, "symmetry": "E (⊥ c)", "relative_intensity": 0, "raman_active": true, "kinetic_energy": "O 63%, N 15%"}, {"frequency_cm-1": 137, "symmetry": "A2", "relative_intensity": null, "raman_active": false, "kinetic_energy": "O 79%", "motion": "turns SO₄ groups"}, {"frequency_cm-1": 157, "symmetry": "E (⊥ c)", "relative_intensity": 0, "raman_active": true, "kinetic_energy": "O 62%, N 18%"}, {"frequency_cm-1": 178, "symmetry": "B1", "relative_intensity": null, "raman_active": true, "kinetic_energy": "N 77%, H 19%", "motion": "shifts NH₃ groups"}, {"frequency_cm-1": 185, "symmetry": "E (⊥ c)", "relative_intensity": 0, "raman_active": true, "kinetic_energy": "N 52%, O 31%", "motion": "shifts NH₃ groups"}, {"frequency_cm-1": 188, "symmetry": "A1", "relative_intensity": null, "raman_active": true, "kinetic_energy": "N 73%, H 20%", "motion": "shifts NH₃ groups"}, {"frequency_cm-1": 192, "symmetry": "B2 (∥ c)", "relative_intensity": 0, "raman_active": true, "kinetic_energy": "N 79%, H 19%", "motion": "shifts NH₃ groups"}, {"frequency_cm-1": 208, "symmetry": "A2", "relative_intensity": null, "raman_active": false, "kinetic_energy": "N 79%, H 20%", "motion": "shifts NH₃ groups"}, {"frequency_cm-1": 212, "symmetry": "E (⊥ c)", "relative_intensity": 0, "raman_active": true, "kinetic_energy": "N 77%, H 18%", "motion": "shifts NH₃ groups"}, {"frequency_cm-1": 227, "symmetry": "E (⊥ c)", "relative_intensity": 2, "raman_active": true, "kinetic_energy": "N 72%, H 21%", "motion": "shifts NH₃ groups"}, {"frequency_cm-1": 230, "symmetry": "A1", "relative_intensity": null, "raman_active": true, "kinetic_energy": "N 55%, O 29%", "motion": "shifts NH₃ groups"}, {"frequency_cm-1": 237, "symmetry": "B2 (∥ c)", "relative_intensity": 5, "raman_active": true, "kinetic_energy": "N 57%, O 18%, H 16%", "motion": "shifts NH₃ groups"}, {"frequency_cm-1": 244, "symmetry": "E (⊥ c)", "relative_intensity": 6, "raman_active": true, "kinetic_energy": "N 58%, O 19%, H 17%", "motion": "shifts NH₃ groups"}, {"frequency_cm-1": 257, "symmetry": "A2", "relative_intensity": null, "raman_active": false, "kinetic_energy": "N 65%, H 18%, O 16%", "motion": "shifts NH₃ groups"}, {"frequency_cm-1": 261, "symmetry": "B1", "relative_intensity": null, "raman_active": true, "kinetic_energy": "N 68%, H 18%", "motion": "shifts NH₃ groups"}, {"frequency_cm-1": 371, "symmetry": "A2", "relative_intensity": null, "raman_active": false, "kinetic_energy": "H 96%", "motion": "turns NH₃ groups"}, {"frequency_cm-1": 380, "symmetry": "E (⊥ c)", "relative_intensity": 0, "raman_active": true, "kinetic_energy": "H 98%", "motion": "turns NH₃ groups"}, {"frequency_cm-1": 381, "symmetry": "B1", "relative_intensity": null, "raman_active": true, "kinetic_energy": "H 94%", "motion": "turns NH₃ groups"}, {"frequency_cm-1": 396, "symmetry": "A2", "relative_intensity": null, "raman_active": false, "kinetic_energy": "N 79%, H 15%", "motion": "shifts NH₃ groups"}, {"frequency_cm-1": 400, "symmetry": "B1", "relative_intensity": null, "raman_active": true, "kinetic_energy": "N 83%, H 17%", "motion": "shifts NH₃ groups"}, {"frequency_cm-1": 408, "symmetry": "B2 (∥ c)", "relative_intensity": 0, "raman_active": true, "kinetic_energy": "N 68%, H 18%", "motion": "shifts NH₃ groups"}, {"frequency_cm-1": 417, "symmetry": "A1", "relative_intensity": null, "raman_active": true, "kinetic_energy": "N 82%", "motion": "shifts NH₃ groups"}, {"frequency_cm-1": 440, "symmetry": "A1", "relative_intensity": null, "raman_active": true, "kinetic_energy": "H 92%", "motion": "turns NH₃ groups"}, {"frequency_cm-1": 442, "symmetry": "B2 (∥ c)", "relative_intensity": 0, "raman_active": true, "kinetic_energy": "H 75%", "motion": "turns NH₃ groups"}, {"frequency_cm-1": 442, "symmetry": "E (⊥ c)", "relative_intensity": 0, "raman_active": true, "kinetic_energy": "H 98%", "motion": "turns NH₃ groups"}, {"frequency_cm-1": 446, "symmetry": "A1", "relative_intensity": null, "raman_active": true, "kinetic_energy": "O 89%", "motion": "bends SO₄ groups"}, {"frequency_cm-1": 456, "symmetry": "A2", "relative_intensity": null, "raman_active": false, "kinetic_energy": "O 90%", "motion": "bends SO₄ groups"}, {"frequency_cm-1": 457, "symmetry": "B1", "relative_intensity": null, "raman_active": true, "kinetic_energy": "O 95%", "motion": "bends SO₄ groups"}, {"frequency_cm-1": 471, "symmetry": "E (⊥ c)", "relative_intensity": 0, "raman_active": true, "kinetic_energy": "N 63%, Ag 21%", "motion": "shifts NH₃ groups"}, {"frequency_cm-1": 475, "symmetry": "B2 (∥ c)", "relative_intensity": 0, "raman_active": true, "kinetic_energy": "O 72%, H 23%", "motion": "bends SO₄ groups"}, {"frequency_cm-1": 480, "symmetry": "E (⊥ c)", "relative_intensity": 0, "raman_active": true, "kinetic_energy": "N 66%, Ag 21%", "motion": "shifts NH₃ groups"}, {"frequency_cm-1": 592, "symmetry": "B2 (∥ c)", "relative_intensity": 2, "raman_active": true, "kinetic_energy": "O 76%, S 22%", "motion": "bends SO₄ groups"}, {"frequency_cm-1": 597, "symmetry": "B1", "relative_intensity": null, "raman_active": true, "kinetic_energy": "O 77%, S 21%", "motion": "bends SO₄ groups"}, {"frequency_cm-1": 608, "symmetry": "E (⊥ c)", "relative_intensity": 1, "raman_active": true, "kinetic_energy": "O 73%, S 21%", "motion": "bends SO₄ groups"}, {"frequency_cm-1": 613, "symmetry": "E (⊥ c)", "relative_intensity": 6, "raman_active": true, "kinetic_energy": "O 76%, S 21%", "motion": "bends SO₄ groups"}, {"frequency_cm-1": 722, "symmetry": "E (⊥ c)", "relative_intensity": 0, "raman_active": true, "kinetic_energy": "H 92%", "motion": "turns NH₃ groups"}, {"frequency_cm-1": 726, "symmetry": "A1", "relative_intensity": null, "raman_active": true, "kinetic_energy": "H 92%", "motion": "turns NH₃ groups"}, {"frequency_cm-1": 731, "symmetry": "B2 (∥ c)", "relative_intensity": 8, "raman_active": true, "kinetic_energy": "H 92%", "motion": "turns NH₃ groups"}, {"frequency_cm-1": 749, "symmetry": "A2", "relative_intensity": null, "raman_active": false, "kinetic_energy": "H 93%", "motion": "turns NH₃ groups"}, {"frequency_cm-1": 758, "symmetry": "B1", "relative_intensity": null, "raman_active": true, "kinetic_energy": "H 92%", "motion": "turns NH₃ groups"}, {"frequency_cm-1": 767, "symmetry": "B2 (∥ c)", "relative_intensity": 7, "raman_active": true, "kinetic_energy": "H 90%", "motion": "turns NH₃ groups"}, {"frequency_cm-1": 771, "symmetry": "A1", "relative_intensity": null, "raman_active": true, "kinetic_energy": "H 92%", "motion": "turns NH₃ groups"}, {"frequency_cm-1": 775, "symmetry": "E (⊥ c)", "relative_intensity": 4, "raman_active": true, "kinetic_energy": "H 89%", "motion": "turns NH₃ groups"}, {"frequency_cm-1": 779, "symmetry": "E (⊥ c)", "relative_intensity": 5, "raman_active": true, "kinetic_energy": "H 90%", "motion": "turns NH₃ groups"}, {"frequency_cm-1": 787, "symmetry": "E (⊥ c)", "relative_intensity": 4, "raman_active": true, "kinetic_energy": "H 91%", "motion": "turns NH₃ groups"}, {"frequency_cm-1": 803, "symmetry": "B1", "relative_intensity": null, "raman_active": true, "kinetic_energy": "H 92%", "motion": "turns NH₃ groups"}, {"frequency_cm-1": 814, "symmetry": "A2", "relative_intensity": null, "raman_active": false, "kinetic_energy": "H 92%", "motion": "turns NH₃ groups"}, {"frequency_cm-1": 976, "symmetry": "A1", "relative_intensity": null, "raman_active": true, "kinetic_energy": "O 100%", "motion": "stretches S–O symmetrically"}, {"frequency_cm-1": 976, "symmetry": "A2", "relative_intensity": null, "raman_active": false, "kinetic_energy": "O 100%", "motion": "stretches S–O symmetrically"}, {"frequency_cm-1": 1083, "symmetry": "E (⊥ c)", "relative_intensity": 58, "raman_active": true, "kinetic_energy": "O 54%, S 44%", "motion": "stretches S–O antisymmetrically"}, {"frequency_cm-1": 1086, "symmetry": "B2 (∥ c)", "relative_intensity": 34, "raman_active": true, "kinetic_energy": "O 54%, S 45%", "motion": "stretches S–O antisymmetrically"}, {"frequency_cm-1": 1086, "symmetry": "B1", "relative_intensity": null, "raman_active": true, "kinetic_energy": "O 54%, S 45%", "motion": "stretches S–O antisymmetrically"}, {"frequency_cm-1": 1106, "symmetry": "E (⊥ c)", "relative_intensity": 0, "raman_active": true, "kinetic_energy": "O 53%, S 44%", "motion": "stretches S–O antisymmetrically"}, {"frequency_cm-1": 1244, "symmetry": "A2", "relative_intensity": null, "raman_active": false, "kinetic_energy": "H 86%", "motion": "bends NH₃ groups"}, {"frequency_cm-1": 1253, "symmetry": "A1", "relative_intensity": null, "raman_active": true, "kinetic_energy": "H 87%", "motion": "bends NH₃ groups"}, {"frequency_cm-1": 1258, "symmetry": "E (⊥ c)", "relative_intensity": 3, "raman_active": true, "kinetic_energy": "H 84%", "motion": "bends NH₃ groups"}, {"frequency_cm-1": 1267, "symmetry": "B1", "relative_intensity": null, "raman_active": true, "kinetic_energy": "H 86%", "motion": "bends NH₃ groups"}, {"frequency_cm-1": 1276, "symmetry": "E (⊥ c)", "relative_intensity": 19, "raman_active": true, "kinetic_energy": "H 84%", "motion": "bends NH₃ groups"}, {"frequency_cm-1": 1292, "symmetry": "B2 (∥ c)", "relative_intensity": 0, "raman_active": true, "kinetic_energy": "H 87%", "motion": "bends NH₃ groups"}, {"frequency_cm-1": 1646, "symmetry": "B2 (∥ c)", "relative_intensity": 2, "raman_active": true, "kinetic_energy": "H 95%", "motion": "bends NH₃ groups"}, {"frequency_cm-1": 1652, "symmetry": "E (⊥ c)", "relative_intensity": 0, "raman_active": true, "kinetic_energy": "H 96%", "motion": "bends NH₃ groups"}, {"frequency_cm-1": 1659, "symmetry": "B1", "relative_intensity": null, "raman_active": true, "kinetic_energy": "H 95%", "motion": "bends NH₃ groups"}, {"frequency_cm-1": 1660, "symmetry": "A1", "relative_intensity": null, "raman_active": true, "kinetic_energy": "H 96%", "motion": "bends NH₃ groups"}, {"frequency_cm-1": 1670, "symmetry": "B2 (∥ c)", "relative_intensity": 0, "raman_active": true, "kinetic_energy": "H 95%", "motion": "bends NH₃ groups"}, {"frequency_cm-1": 1672, "symmetry": "E (⊥ c)", "relative_intensity": 2, "raman_active": true, "kinetic_energy": "H 95%", "motion": "bends NH₃ groups"}, {"frequency_cm-1": 1678, "symmetry": "E (⊥ c)", "relative_intensity": 0, "raman_active": true, "kinetic_energy": "H 95%", "motion": "bends NH₃ groups"}, {"frequency_cm-1": 1685, "symmetry": "B1", "relative_intensity": null, "raman_active": true, "kinetic_energy": "H 96%", "motion": "bends NH₃ groups"}, {"frequency_cm-1": 1695, "symmetry": "E (⊥ c)", "relative_intensity": 0, "raman_active": true, "kinetic_energy": "H 96%", "motion": "bends NH₃ groups"}, {"frequency_cm-1": 1696, "symmetry": "A1", "relative_intensity": null, "raman_active": true, "kinetic_energy": "H 96%", "motion": "bends NH₃ groups"}, {"frequency_cm-1": 1697, "symmetry": "A2", "relative_intensity": null, "raman_active": false, "kinetic_energy": "H 95%", "motion": "bends NH₃ groups"}, {"frequency_cm-1": 1708, "symmetry": "A2", "relative_intensity": null, "raman_active": false, "kinetic_energy": "H 96%", "motion": "bends NH₃ groups"}, {"frequency_cm-1": 3297, "symmetry": "E (⊥ c)", "relative_intensity": 14, "raman_active": true, "kinetic_energy": "H 98%", "motion": "stretches N–H symmetrically"}, {"frequency_cm-1": 3297, "symmetry": "B1", "relative_intensity": null, "raman_active": true, "kinetic_energy": "H 98%", "motion": "stretches N–H symmetrically"}, {"frequency_cm-1": 3308, "symmetry": "A2", "relative_intensity": null, "raman_active": false, "kinetic_energy": "H 98%", "motion": "stretches N–H symmetrically"}, {"frequency_cm-1": 3308, "symmetry": "E (⊥ c)", "relative_intensity": 14, "raman_active": true, "kinetic_energy": "H 98%", "motion": "stretches N–H symmetrically"}, {"frequency_cm-1": 3309, "symmetry": "B2 (∥ c)", "relative_intensity": 9, "raman_active": true, "kinetic_energy": "H 97%", "motion": "stretches N–H symmetrically"}, {"frequency_cm-1": 3341, "symmetry": "A1", "relative_intensity": null, "raman_active": true, "kinetic_energy": "H 97%", "motion": "stretches N–H symmetrically"}, {"frequency_cm-1": 3378, "symmetry": "E (⊥ c)", "relative_intensity": 70, "raman_active": true, "kinetic_energy": "H 92%", "motion": "stretches N–H antisymmetrically"}, {"frequency_cm-1": 3379, "symmetry": "B1", "relative_intensity": null, "raman_active": true, "kinetic_energy": "H 91%", "motion": "stretches N–H antisymmetrically"}, {"frequency_cm-1": 3379, "symmetry": "A1", "relative_intensity": null, "raman_active": true, "kinetic_energy": "H 92%", "motion": "stretches N–H antisymmetrically"}, {"frequency_cm-1": 3382, "symmetry": "A2", "relative_intensity": null, "raman_active": false, "kinetic_energy": "H 91%", "motion": "stretches N–H antisymmetrically"}, {"frequency_cm-1": 3390, "symmetry": "E (⊥ c)", "relative_intensity": 0, "raman_active": true, "kinetic_energy": "H 91%", "motion": "stretches N–H antisymmetrically"}, {"frequency_cm-1": 3393, "symmetry": "B2 (∥ c)", "relative_intensity": 3, "raman_active": true, "kinetic_energy": "H 91%", "motion": "stretches N–H antisymmetrically"}, {"frequency_cm-1": 3397, "symmetry": "A1", "relative_intensity": null, "raman_active": true, "kinetic_energy": "H 92%", "motion": "stretches N–H antisymmetrically"}, {"frequency_cm-1": 3400, "symmetry": "E (⊥ c)", "relative_intensity": 4, "raman_active": true, "kinetic_energy": "H 92%", "motion": "stretches N–H antisymmetrically"}, {"frequency_cm-1": 3407, "symmetry": "B2 (∥ c)", "relative_intensity": 100, "raman_active": true, "kinetic_energy": "H 92%", "motion": "stretches N–H antisymmetrically"}, {"frequency_cm-1": 3418, "symmetry": "E (⊥ c)", "relative_intensity": 42, "raman_active": true, "kinetic_energy": "H 92%", "motion": "stretches N–H antisymmetrically"}, {"frequency_cm-1": 3419, "symmetry": "B1", "relative_intensity": null, "raman_active": true, "kinetic_energy": "H 92%", "motion": "stretches N–H antisymmetrically"}, {"frequency_cm-1": 3456, "symmetry": "A2", "relative_intensity": null, "raman_active": false, "kinetic_energy": "H 92%", "motion": "stretches N–H antisymmetrically"}]}, "ground_state": {"method": "r²SCAN+rVV10", "program": "dft", "energy_above_hull_meV_per_atom": 43, "magnetic_order": "none"}, "notes_on_the_results": {"notes": ["The Born charges, as means over directions and each element's atoms, are 0.84 for Ag, −1.66 for O, −0.93 for N, 0.42 for H and 3.66 for S. A line's dipole needn't follow from the mean Born charges, since their principal values run from 0.64 to 1.14 for Ag, from −2.59 to −1.10 for O and from 0.17 to 0.88 for H."]}, "run_times": {"this_property": ["r²SCAN+rVV10 finite-difference Γ-point phonons with their ground state (46 atoms, 24 k-points): 4.3 min on 16 vCPUs (Intel Xeon).", "r²SCAN DFPT permittivity and Born charges with their ground state (46 atoms, 24 k-points, further k-points of its own for the field's response): 26 s on 16 vCPUs (AMD EPYC).", "Together these used 75 vCPU-minutes."]}}